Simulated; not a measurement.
{"formula": "NbN", "space_group": "Fm-3m", "property": "phonon-limited electrical resistivity", "method": {"name": "An attempt at harmonic phonons and their coupling to the electrons by linear response in r²SCAN, without spin–orbit coupling", "program": "dft", "known_error": "In our tests, several metals that have been made had an imaginary phonon in PBEsol, and of the 48 that didn't, three had one in r²SCAN."}, "notes": ["The remaining notes are on the crystal's structure and ground state.", "A real form can lie above another if it is made at high pressure or temperature. DFT can also misrank two forms, as r²SCAN puts rutile above anatase, and hcp Co above bcc."], "caution": "The crystal's structure or ground state is in some doubt; see the notes after the results.", "structure": {"cell": {"a": 4.411}, "sites": [["Nb", "4a", 0, 0, 0], ["N", "4b", 0.5, 0.5, 0.5]], "relaxed_in": "r²SCAN", "starting_structure": "a measured one from the Crystallography Open Database"}, "values": {"resistivity_300K_microohm_cm": null}, "ground_state": {"method": "r²SCAN", "program": "dft", "energy_above_hull_meV_per_atom": 231, "magnetic_order": "none"}, "notes_on_the_results": {"notes": ["No value is given. In r²SCAN it has an imaginary harmonic phonon, of 10.1i meV at q = (0.6, 0.2, 0.2) in the reciprocal axes of the cell that is given. The crystal may distort, or be held by its atoms' own motion, or the functional may be wrong. In that phonon, Nb has 62% of the atoms' mean square displacement and N 38%. Of the mean square motion between Nb and its nearest neighbours (N), 12% is along the bonds and the rest across them. The run stops at the first plainly imaginary phonon, so any that it hadn't reached may be more so.", "The remaining notes are on the crystal's structure and ground state.", "The crystal lies 231 meV per atom above another structure of this formula, one built by analogy with a form of TaN, in space group P-62m.", "Another structure of this formula, one from the Materials Project in space group P-6m2, lies 225 meV per atom below the crystal."]}, "run_times": {"this_property": ["r²SCAN single point (2 atoms, 432 k-points): 1 s on 4 vCPUs (Intel Xeon).", "r²SCAN relaxation, 2 runs (2 atoms): 5 s (16×16×16 k-mesh, 4 steps) and 10 s (21×21×21 k-mesh, 3 steps) on 4 vCPUs.", "r²SCAN DFPT electron–phonon coupling with its ground state, Boltzmann resistivity and Eliashberg equations, stopped early after an imaginary phonon (2 atoms, 15×15×15 k-mesh, 5×5×5 q-mesh): 2.3 min on 16 vCPUs (AMD EPYC).", "Together these used 38 vCPU-minutes."]}}